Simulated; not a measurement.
{"formula": "Ru2CuZn", "space_group": "P4mm", "property": "optical response and colour of a metal", "method": {"name": "r²SCAN", "program": "dft", "known_error": "In our tests on 21 metals, its reflectance near 633 nm missed the measured one by 4 percentage points in the median, but by 19 to 28 in copper, TiN and AuAl₂, and in an earlier test by 38 in VN."}, "notes": ["The spectrum is that of independent particles, without local fields or spin–orbit coupling. The free electrons' damping isn't calculated, but taken as 0.1 eV. The transitions between bands are smeared by 0.1 eV, and their lifetimes, which would smooth peaks and dips, are left out.", "A reflectance is a flat surface's at normal incidence, and the colour is that of its mirror reflection in daylight. They and ε are means over polarisations. The film is free-standing and has that mean ε, and the sunlight is AM1.5G. The sphere is far smaller than the wavelength, and a value for a range is a mean over photon energy. The dip is the lowest clear local minimum from 390 to 750 nm, and its place is only rough.", "r²SCAN puts the filled d bands of Cu too high, so any transitions from them begin too low, in a true metal by some tenths of an eV.", "The lowest plasmon is taken as the first energy at which ε₁ rises through zero with an ε₂ under 2, or under 5 if that zero is sharp. The strongest peak of energy loss can lie far higher. Over 8 eV ε₁ often grazes zero, so the plasmon can be many eV wide, and another zero could have counted. Its energy hasn't been tested against measurement."], "structure": {"cell": {"a": 2.76, "c": 6.846}, "sites": [["Ru", "1a", 0, 0, 0], ["Ru", "1b", 0.5, 0.5, 0.2408], ["Cu", "1a", 0, 0, 0.5026], ["Zn", "1b", 0.5, 0.5, 0.7331]], "relaxed_in": "r²SCAN", "starting_structure": "a calculated one from the Alexandria database"}, "values": {"unscreened_plasma_energy_of_free_electrons_eV": 4.83, "least_unscreened_plasma_energy_over_polarisations_eV": 3.05, "polarisation_of_plasmon_and_onset": "across c", "lowest_plasmon_eV": 12.83, "interband_onset_eV": null, "reflectance_percent": {"450 nm": 66, "550 nm": 65, "633 nm": 63, "650 nm": 63}, "permittivity_at_633_nm": {"ε1": 2.8, "ε2": 39}, "dip_in_reflectance": {"wavelength_nm": 620, "reflectance_percent": 63}, "interband_ε2": {"0.5 eV": 48, "0.75 eV": 31, "1 eV": 29, "1.25 eV": 36, "1.5 eV": 54, "2 eV": 39, "3 eV": 28, "5 eV": 6.7}, "colour_CIELAB": {"L*": 84, "a*": -1, "b*": -1, "C*": 1}, "sunlight_absorbed_by_an_opaque_piece_percent": 35, "daylight_through_a_10_nm_film_percent": 10, "width_of_hyperbolic_range_eV": 0.0, "absorption_of_a_small_sphere_in_water_um2_per_um3": {"400 to 700 nm": 7.3, "700 to 1350 nm": 2.6}, "mean_interband_ε2_from_800_to_2500_nm": 37}, "ground_state": {"method": "r²SCAN", "program": "dft", "energy_above_hull_meV_per_atom": 71, "magnetic_order": "none"}, "notes_on_the_results": {"notes": ["The free electrons' plasma energy is 4.83 eV (5.5 across c and 3.1 along c). The plasmon is given for light polarised across c, where the crystal conducts best. That polarisation's ε₁ first rises through zero at 0.88 eV, but with an ε₂ of 27 that is too damped to count as a plasmon. The lowest zero that is sharp, or has little loss, is the plasmon at 12.83 eV.", "Up to 8 eV, the mean ε₂ of the transitions between bands has a local peak of 59 at 1.6 eV. For light polarised across c, the ε₂ of the transitions between bands is already over 1 at 0.3 eV, the lowest energy that is looked at, so no onset is given. A clear window, in which it stays under 1 just above the plasmon, is looked for only where the plasmon lies under 5 eV.", "At 633 nm, depending on the polarisation, it reflects 64% across c and 60% along c, a contrast of 4 points.", "The absorption of a small sphere of it in water has no strong, clear peak between 0.5 and 5 eV, but rises to 70 μm² per μm³ by 5 eV. The sphere's plasmon needs ε₁ near −3.5 and a small ε₂.", "From 0.35 eV to 0.87 eV, ε₁ is negative for one polarisation and positive for another, and that is the widest of several such stretches. But to count as hyperbolic it has to be larger in size than ε₂ in both, and no such range is 0.05 eV wide. Within that stretch it comes nearest at 0.80 eV, where ε is −10 + 27i across c and 17 + 48i along c."]}, "run_times": {"this_property": ["r²SCAN single point with independent-particle optics (4 atoms, 1,152 k-points, 60 bands, k·p interpolation between the k-points): 49 s on 4 vCPUs (Intel Xeon)."]}}